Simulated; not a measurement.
{"material": "amorphous SiO₂/largely crystalline HfO₂ with an oxide layer of 50% Ba and 50% Y", "family": "dipole layers between amorphous silica and largely crystalline hafnia", "design": {"dopant": "Y", "codopant": "Ba", "share": 50}, "added_cations_1e14_per_cm2": {"Ba": 3.63, "Y": 3.63}, "method": "Learned potentials made this structure. NEP89 quenched the two films, and PET-MAD relaxed them, and then, with every mass set to 25 u, melted the middle of the stack at 5000 K, held it at 3200 K for 4.5 ps, cooled it to 1400 K in 9 ps and then to 100 K, and relaxed it. r²SCAN at 500 eV (PAW, Γ point, dipole correction) then relaxed it for up to 12 steps, towards 0.12 eV/Å. Atoms tagged 0 stayed where the potentials put them, and those tagged 2 moved as one body. The undoped stacks' and crystalline oxides' values were calculated beforehand in the DFT code, with the same PAW files. A threshold shift is the vacuum step of a blank, which is the same stack with a layer of HfO₂, less this stack's.", "check_against_measurements": "This method missed its check: for six elements, differences between mean shifts were 0.32 V off, where 0.25 was allowed and predicting no change gives 0.44. That supports a large change's direction, and not its size. The other quantities are unchecked. No measured shift was compared for Ba. Measured with Y alone, in other stacks: −0.14 V for 0.1 nm of its oxide, and −0.22 V for 0.7 nm (Zheng et al., IEEE Transactions on Electron Devices, 2022).", "limits": "There is no silicon channel, gate metal or fixed charge, and the layer was put at the interface by hand. The potentials have no explicit long-range electrostatics. PET-MAD's energies favour large dipoles more than r²SCAN's do, so it probably exaggerates differences between layers. The slab's free faces can set its gap. The melt's height is fixed by an assumed volume for each oxide, which the added thickness mostly repeats.", "note": "This is one small glass. Its step scatters from glass to glass by 0.6 to 1.2 V, depending on the layer, so only the mean of many is a prediction. A state's shares are as the DFT code divides it among the atoms, and another division would give other shares.", "zero_of_the_shifts": "The blank only adds HfO₂ to HfO₂, which should shift nothing, yet its vacuum step lies 0.26 ± 0.05 V from that of the stack with no layer, for an unknown cause. So the zero of these shifts is unsure by about that much, and those from the blank were mostly more negative than the measured ones.", "threshold_shift_of_all_cells_V": {"mean": -1.091, "standard_error": 0.063, "cells": 128, "mean_from_the_stack_with_no_layer": -0.827}, "r2SCAN": {"vacuum_step_hafnia_less_silica_eV": -1.177, "slab_gap_eV": 3.867, "highest_filled_state_shares": {"Si": 0.02, "O": 0.94, "Hf": 0.01, "Y": 0.01, "Ba": 0.02}, "lowest_empty_state_shares": {"Si": 0.0, "O": 0.39, "Hf": 0.61, "Y": 0.0, "Ba": 0.0}, "threshold_shift_V": -0.517, "largest_force_left_eV_per_angstrom": 0.119, "dopants": {"Ba": {"effective_coordination_number": 4.77, "oxygen_bond_angstrom": 2.662, "share_of_its_oxygens_on_Si": 0.61, "share_of_its_oxygens_on_Hf": 0.39}, "Y": {"effective_coordination_number": 4.61, "oxygen_bond_angstrom": 2.231, "share_of_its_oxygens_on_Si": 0.56, "share_of_its_oxygens_on_Hf": 0.44}}, "Si_O_Si_bridges": 42, "oxygens_on_one_Si": 12, "O_O_bonds": 0}, "structure_from_the_learned_potentials": {"cell_angstrom": [10.5, 10.5, 30.0], "elements": "Si O O O O O Si O O O O O Si Si O Si O O O Si O O O Si O Si Si Si O O Si Si O Si Si Si O O O Si Si O Si O O Si O O O O O Si O Si O O O O Si O Si O Si O O O O O O O O O O O O O O O Hf Hf O O O O O Hf Hf Hf Hf O O O O O O O Hf O Hf Hf O Hf O Hf Hf O O O O O Hf O O O O O O Hf O O O Hf O O Hf Hf O Hf O O Hf O Hf Hf O Hf O O O O O O Hf Hf O O Y Ba O O Ba O Y O O O Y O Ba O Y Ba", "tags": "110111110011111110000100100001110110001000001000001010101010001011100111111222121221212111212211212222212221112112122112121111122212212211122211111111111111111111", "positions_angstrom": [[0.1, 1.206, 11.875], [1.834, 3.455, 14.725], [5.498, 1.942, 8.009], [3.806, 7.58, 10.061], [9.377, 1.951, 12.683], [4.283, 10.108, 10.704], [2.502, 6.841, 9.597], [1.598, 1.419, 12.364], [8.62, 5.064, 6.91], [3.021, 6.167, 8.216], [0.775, 9.444, 14.36], [8.146, 4.234, 11.747], [4.847, 8.65, 10.692], [8.685, 3.361, 13.048], [10.11, 5.903, 11.312], [5.773, 3.116, 14.242], [5.286, 4.525, 14.899], [2.45, 4.68, 6.007], [6.457, 4.384, 8.238], [3.416, 8.642, 6.471], [3.221, 0.674, 7.649], [8.168, 5.759, 9.52], [1.993, 8.897, 7.266], [6.089, 3.212, 7.187], [5.226, 2.014, 15.353], [8.752, 9.887, 7.532], [2.376, 6.126, 6.701], [6.188, 8.374, 8.021], [5.011, 3.895, 6.184], [3.937, 2.134, 10.119], [1.042, 6.335, 11.904], [5.305, 8.843, 13.617], [9.232, 0.253, 6.232], [8.535, 5.703, 11.101], [0.833, 4.672, 14.425], [0.744, 7.982, 7.793], [3.233, 3.182, 8.002], [9.786, 8.64, 7.704], [1.117, 7.632, 9.325], [7.53, 5.58, 8.025], [8.826, 3.444, 6.811], [0.48, 1.343, 7.85], [0.002, 1.269, 6.29], [3.533, 9.895, 5.44], [2.163, 5.798, 10.799], [3.462, 3.5, 6.403], [7.404, 2.807, 6.339], [4.726, 8.61, 7.404], [8.807, 0.345, 8.851], [3.287, 2.171, 5.496], [4.959, 8.112, 15.014], [3.953, 1.818, 8.551], [10.23, 10.118, 11.929], [2.821, 0.724, 6.043], [5.023, 8.023, 12.201], [9.991, 2.781, 5.883], [7.412, 3.043, 14.012], [9.069, 2.975, 8.353], [7.828, 7.615, 13.319], [6.768, 6.92, 7.603], [9.789, 1.638, 8.91], [0.836, 6.633, 6.863], [0.181, 8.959, 12.976], [7.237, 9.408, 7.358], [6.961, 9.008, 13.474], [10.404, 1.809, 10.362], [9.833, 4.15, 13.872], [3.229, 7.18, 5.79], [1.272, 0.677, 5.529], [7.658, 6.833, 11.861], [7.493, 6.645, 14.521], [6.121, 8.489, 9.643], [3.928, 3.498, 18.817], [9.325, 5.343, 20.755], [9.002, 7.262, 18.841], [10.096, 5.355, 24.511], [2.039, 5.36, 24.55], [7.607, 3.612, 22.742], [2.535, 2.013, 19.086], [0.891, 0.105, 24.131], [1.578, 8.874, 17.408], [10.134, 3.604, 22.553], [2.041, 8.854, 24.55], [7.737, 5.381, 17.021], [4.841, 5.366, 24.492], [10.035, 0.06, 20.484], [3.472, 8.859, 23.015], [10.279, 3.456, 20.407], [2.851, 5.404, 18.884], [3.727, 8.866, 20.933], [4.842, 1.866, 24.493], [3.846, 7.256, 18.913], [10.133, 7.106, 22.554], [4.882, 7.111, 22.533], [3.689, 1.884, 20.887], [1.416, 3.94, 19.363], [8.724, 5.362, 23.038], [6.342, 5.384, 20.636], [8.724, 1.862, 23.037], [0.892, 7.107, 24.132], [7.61, 7.114, 22.742], [6.132, 0.114, 24.125], [4.841, 8.864, 24.489], [2.413, 8.681, 19.111], [0.893, 3.606, 24.132], [2.353, 0.106, 22.732], [4.881, 3.61, 22.537], [0.813, 1.571, 20.051], [6.43, 7.009, 18.69], [3.774, 5.342, 20.776], [6.134, 3.613, 24.125], [9.087, 3.474, 18.849], [6.207, 8.929, 20.413], [7.281, 5.364, 24.555], [8.914, 1.869, 20.898], [2.356, 3.61, 22.735], [10.097, 8.863, 24.509], [7.545, 8.818, 18.822], [6.16, 0.202, 18.505], [2.043, 1.856, 24.55], [7.457, 8.901, 16.857], [6.134, 7.114, 24.122], [7.823, 1.688, 16.993], [8.891, 8.818, 20.939], [5.198, 7.122, 20.408], [7.73, 5.344, 18.931], [8.821, 0.03, 18.933], [3.473, 1.859, 23.018], [7.284, 1.866, 24.56], [7.606, 0.116, 22.743], [5.224, 3.61, 20.419], [7.281, 8.865, 24.556], [3.472, 5.361, 23.017], [4.95, 0.093, 20.345], [2.353, 7.109, 22.73], [8.724, 8.865, 23.036], [0.868, 9.06, 20.36], [6.568, 3.611, 18.87], [3.381, 0.082, 18.961], [4.88, 0.112, 22.536], [10.101, 1.856, 24.506], [10.132, 0.103, 22.551], [10.213, 7.245, 20.42], [7.589, 1.832, 18.998], [1.345, 6.724, 19.394], [9.395, 8.029, 13.383], [6.498, 0.278, 16.282], [4.813, 4.51, 10.894], [5.019, 2.876, 12.804], [0.475, 5.397, 15.797], [9.934, 7.632, 16.199], [1.162, 7.924, 12.131], [3.514, 3.522, 16.099], [3.562, 5.415, 17.045], [2.222, 2.0, 17.147], [6.195, 1.759, 20.56], [5.999, 6.351, 16.058], [4.573, 10.28, 13.635], [9.932, 2.996, 16.472], [1.452, 5.588, 13.245], [3.719, 1.13, 12.083], [2.675, 10.236, 15.652]]}, "structure_after_r2SCAN": {"cell_angstrom": [10.5, 10.5, 30.0], "elements": "Si O O O O O Si O O O O O Si Si O Si O O O Si O O O Si O Si Si Si O O Si Si O Si Si Si O O O Si Si O Si O O Si O O O O O Si O Si O O O O Si O Si O Si O O O O O O O O O O O O O O O Hf Hf O O O O O Hf Hf Hf Hf O O O O O O O Hf O Hf Hf O Hf O Hf Hf O O O O O Hf O O O O O O Hf O O O Hf O O Hf Hf O Hf O O Hf O Hf Hf O Hf O O O O O O Hf Hf O O Y Ba O O Ba O Y O O O Y O Ba O Y Ba", "tags": "110111110011111110000100100001110110001000001000001010101010001011100111111222121221212111212211212222212221112112122112121111122212212211122211111111111111111111", "positions_angstrom": [[0.131, 1.076, 11.818], [1.999, 3.315, 14.543], [5.498, 1.942, 8.009], [3.726, 7.694, 10.014], [9.368, 1.749, 12.638], [4.434, 10.117, 10.764], [2.488, 6.834, 9.591], [1.631, 1.266, 12.307], [8.62, 5.064, 6.91], [3.021, 6.167, 8.216], [0.737, 9.328, 14.287], [8.218, 4.065, 11.608], [4.864, 8.62, 10.677], [8.766, 3.217, 12.914], [10.16, 5.812, 11.298], [5.877, 3.006, 14.231], [5.392, 4.364, 14.982], [2.45, 4.68, 6.007], [6.457, 4.384, 8.238], [3.416, 8.642, 6.471], [3.221, 0.674, 7.649], [8.22, 5.731, 9.489], [1.993, 8.897, 7.266], [6.089, 3.212, 7.187], [5.362, 1.809, 15.235], [8.752, 9.887, 7.532], [2.376, 6.126, 6.701], [6.188, 8.374, 8.021], [5.011, 3.895, 6.184], [3.93, 2.105, 10.125], [1.094, 6.246, 11.896], [5.316, 8.662, 13.564], [9.232, 0.253, 6.232], [8.594, 5.576, 11.057], [0.931, 4.483, 14.34], [0.744, 7.982, 7.793], [3.233, 3.182, 8.002], [9.786, 8.64, 7.704], [1.088, 7.594, 9.319], [7.53, 5.58, 8.025], [8.826, 3.444, 6.811], [0.48, 1.343, 7.85], [0.002, 1.269, 6.29], [3.533, 9.895, 5.44], [2.218, 5.752, 10.774], [3.462, 3.5, 6.403], [7.404, 2.807, 6.339], [4.726, 8.61, 7.404], [8.807, 0.345, 8.851], [3.287, 2.171, 5.496], [4.977, 7.909, 14.947], [3.953, 1.818, 8.551], [10.258, 9.989, 11.814], [2.821, 0.724, 6.043], [5.024, 7.878, 12.139], [9.991, 2.781, 5.883], [7.529, 3.007, 13.97], [9.069, 2.975, 8.353], [7.881, 7.436, 13.278], [6.768, 6.92, 7.603], [9.789, 1.638, 8.91], [0.836, 6.633, 6.863], [0.194, 8.85, 12.885], [7.237, 9.408, 7.358], [6.977, 8.803, 13.458], [10.424, 1.788, 10.354], [9.978, 3.996, 13.63], [3.229, 7.18, 5.79], [1.272, 0.677, 5.529], [7.647, 6.631, 11.849], [7.642, 6.459, 14.501], [6.134, 8.423, 9.643], [3.828, 3.143, 18.689], [9.178, 4.93, 20.612], [8.89, 6.886, 18.734], [9.972, 4.94, 24.389], [1.915, 4.946, 24.428], [7.483, 3.198, 22.62], [2.423, 1.633, 18.935], [0.767, -0.31, 24.009], [1.464, 8.546, 17.33], [10.009, 3.19, 22.432], [1.916, 8.439, 24.428], [7.784, 4.986, 16.964], [4.716, 4.952, 24.37], [9.918, -0.347, 20.362], [3.347, 8.444, 22.894], [10.155, 3.013, 20.282], [2.676, 5.007, 18.79], [3.602, 8.45, 20.815], [4.718, 1.451, 24.372], [3.732, 6.843, 18.797], [10.009, 6.692, 22.432], [4.758, 6.696, 22.412], [3.566, 1.494, 20.748], [1.302, 3.519, 19.295], [8.6, 4.948, 22.916], [6.229, 4.975, 20.542], [8.599, 1.448, 22.916], [0.767, 6.692, 24.011], [7.485, 6.7, 22.621], [6.008, -0.3, 24.004], [4.716, 8.449, 24.368], [2.298, 8.272, 19.022], [0.768, 3.191, 24.011], [2.229, -0.308, 22.61], [4.757, 3.195, 22.416], [0.676, 1.147, 19.863], [6.322, 6.565, 18.565], [3.66, 4.944, 20.685], [6.009, 3.199, 24.003], [8.955, 3.053, 18.744], [6.072, 8.508, 20.287], [7.156, 4.949, 24.433], [8.79, 1.44, 20.777], [2.231, 3.195, 22.614], [9.972, 8.448, 24.388], [7.426, 8.41, 18.742], [6.03, -0.213, 18.376], [1.918, 1.441, 24.428], [7.291, 8.422, 16.76], [6.009, 6.699, 24.0], [7.709, 1.243, 16.882], [8.755, 8.416, 20.82], [5.058, 6.698, 20.295], [7.638, 4.919, 18.901], [8.687, -0.402, 18.818], [3.348, 1.444, 22.896], [7.159, 1.451, 24.438], [7.481, -0.299, 22.622], [5.095, 3.201, 20.3], [7.156, 8.451, 24.434], [3.347, 4.947, 22.896], [4.824, -0.312, 20.217], [2.228, 6.695, 22.609], [8.599, 8.45, 22.915], [0.74, 8.651, 20.255], [6.459, 3.211, 18.758], [3.253, -0.324, 18.866], [4.756, -0.302, 22.415], [9.976, 1.441, 24.385], [10.007, -0.312, 22.429], [10.084, 6.851, 20.313], [7.47, 1.407, 18.874], [1.208, 6.34, 19.292], [9.425, 7.888, 13.256], [6.39, -0.132, 16.127], [4.876, 4.476, 10.89], [5.141, 2.837, 12.772], [0.415, 5.132, 15.697], [9.95, 7.386, 16.119], [1.221, 7.84, 12.079], [3.549, 3.223, 16.047], [3.152, 5.066, 16.934], [2.311, 1.612, 16.992], [6.071, 1.344, 20.432], [6.169, 6.251, 16.062], [4.622, 10.114, 13.638], [9.361, 3.068, 16.204], [1.515, 5.549, 13.257], [3.784, 1.099, 12.122], [2.66, 9.895, 15.622]]}, "run_times": ["melt and quench of 2 cells with the learned potential PET-MAD, 64 runs (162 atoms): 2,029 to 4,530 s each on 4 vCPUs (AMD EPYC, Intel Xeon).", "r²SCAN relaxation, 128 runs (162 atoms): 105 to 1,453 s each on 16 vCPUs (AMD EPYC, Intel Xeon).", "HSE06 single point, 4 runs (162 atoms): 361 to 460 s each on 16 vCPUs (AMD EPYC)."]}